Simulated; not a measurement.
{"formula": "Y6Ge3S14", "space_group": "P3", "property": "vacancy", "of": {"defect": "Y vacancy", "charge": 0}, "method": {"name": "r²SCAN supercell, relaxed in a fixed cell", "program": "dft", "known_error": "In 25 pure metals the vacancy's energy was 0.3 eV from the measured one on average and up to 1.1 eV off, and five vacancies other than O's in compounds with a gap were 0.2 to 1.1 eV too low; no alloy or metallic compound was checked, and of magnetic compounds only two oxides, whose O vacancies were 0.3 and 0.9 eV too high."}, "notes": ["Only the neutral defect was calculated, though in a crystal with a gap a charged one may cost less.", "An element's sites are numbered in the order in which the structure lists them.", "The remaining notes are on the crystal's structure and ground state.", "The gap in r²SCAN is typically 20 to 30% too narrow, by our tests."], "values": {"formation_energy_with_its_atom_put_in_its_element_eV": null, "element_as": null, "change_of_net_moment_muB": null}, "structure": {"cell": {"a": 9.822, "c": 5.906}, "sites": [["Y", "3d", 0.0256, 0.4714, 0], ["Y", "3d", 0.3034, 0.193, 0.5149], ["Ge", "1a", 0, 0, 0.0908], ["Ge", "1b", "1/3", "2/3", 0.5789], ["Ge", "1c", "2/3", "1/3", 0.2234], ["S", "1a", 0, 0, 0.7177], ["S", "1b", "1/3", "2/3", 0.2072], ["S", "3d", 0.0896, 0.2351, 0.2494], ["S", "3d", 0.1889, 0.7569, 0.7404], ["S", "3d", 0.4047, 0.2293, 0.9513], ["S", "3d", 0.515, 0.0786, 0.4466]], "relaxed_in": "r²SCAN", "starting_structure": "a calculated one from the Alexandria database"}, "ground_state": {"method": "r²SCAN", "program": "dft", "energy_above_hull_meV_per_atom": 27, "magnetic_order": "none"}, "notes_on_the_results": {"notes": ["Its energy isn't settled. Of the 46 atoms over 5.0 Å away, it moves 1 by more than the 0.5 Å that is allowed. The largest such move is S's 0.64 Å, so the supercell may be too small for it, or the crystal unstable. In a supercell of 69 atoms that repeats every 11.5 Å, the calculation gave 5.59 eV for the vacancy on Y1, against hcp Y (space group P6_3/mmc, ferromagnetic in r²SCAN, unlike the real metal; the moments lower that metal by about 40 meV per Y atom). The cell's net moment changed by 1.00 μB. A lone vacancy's energy in this crystal may be very different, so nothing here counts as a value. A learned potential (PET-OMat) gave DFT its first guess. 16 further starting structures for DFT had a new bond between two of the vacancy's anions, or one anion moved into the empty site. Those gave no clearly lower form."]}, "run_times": {"this_property": ["The learned potential PET-OMat, relaxations of a supercell with a vacancy (68 atoms, 2 defect positions): 1.7 min on 16 vCPUs (AMD EPYC).", "r²SCAN relaxation in a fixed cell, 41 runs (2×2×2 k-mesh): from 39 s (68 atoms, 6 steps) to 2.5 min (68 atoms, 29 steps) on 16 vCPUs, summing to 57 min.", "r²SCAN single point, 44 runs: from 13 s (23 atoms, 81 k-points) to 1.9 min (68 atoms, 3×3×3 k-mesh, spin-polarised) on 16 vCPUs, summing to 32 min.", "r²SCAN single point (23 atoms, 24 k-points): 11 s on 4 vCPUs (AMD EPYC).", "Together these used 24 vCPU-hours.", "Its runs, timed or not, include those on the perfect crystal, but not any shared ones behind its element's energy."]}}